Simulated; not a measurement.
{"formula": "Y3NpPu2N6", "space_group": "C2/m", "property": "Bader charges", "method": {"name": "r²SCAN, with Bader's analysis of the density", "program": "our DFT code", "known_error": "In our tests on over 100 crystals, our DFT code's and VASP's mean charges of an element differed by 0.01 e in the median, and by about 0.3 e at most, in perchlorates, where our DFT code's match a calculation with all the electrons."}, "notes": ["A Bader charge is not an oxidation state: in a salt it's usually smaller, and in an alloy it also counts how the atoms share the space.", "Our own script averages the atoms' charges, and gives any maximum of the density on a bond between two like atoms of a non-metal or metalloid to those atoms.", "Electrons between the atoms, as in an electride, count as an atom's unless the density has a maximum there.", "The values leave out spin–orbit coupling.", "The remaining notes are on the crystal's structure and ground state.", "A partly filled 5f shell has several states in r²SCAN, and a calculation can end in one that is up to 0.1 eV per atom above the lowest, with another gap and another ranking of the magnetic orders. In our tests, r²SCAN's volumes for metals with moments on uranium, plutonium or americium ran from 6% too small to 15% too large.", "The ground state's moments on neptunium and plutonium are the spins alone, without the orbital moments that spin–orbit coupling brings. The real moments on neptunium and plutonium, and their order, may be quite different, and in many such metals they vanish.", "DFT can miss strong correlation in the 5f bands of neptunium and plutonium, so the real states at the Fermi level may be quite different.", "r²SCAN can give a metal moments that are too large, or that the real one lacks, and can choose the wrong order."], "structure": {"cell": {"a": 6.022, "b": 10.431, "c": 6.052, "beta": 109.35}, "sites": [["Y", "2a", 0, 0, 0], ["Y", "4g", 0, 0.3319, 0], ["Np", "2d", 0, 0.5, 0.5], ["Pu", "4h", 0, 0.1665, 0.5], ["N", "4i", 0.2526, 0, 0.7484], ["N", "8j", 0.2484, 0.3348, 0.7496]], "relaxed_in": "r²SCAN", "starting_structure": "a calculated one from the Alexandria database"}, "values": {"mean_charges_e": {"Y": 1.9, "Np": 1.85, "Pu": 1.73, "N": -1.83}, "mean_basin_volumes_Å3": {"Y": 13.3, "Np": 17.8, "Pu": 17.8, "N": 14.4}}, "ground_state": {"method": "r²SCAN", "program": "our DFT code", "energy_above_hull_meV_per_atom": 7, "magnetic_order": "antiferromagnetic"}, "run_times": {"this_property": ["Our DFT code, r²SCAN single point with Bader charges (24 atoms, 256 k-points, spin-polarised): 4.4 min on 16 vCPUs (Intel Xeon)."]}}